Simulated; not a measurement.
{"formula": "CuHfNS", "space_group": "R-3m", "property": "relaxed structure and formation energy", "method": {"name": "r²SCAN", "program": "dft", "known_error": "On compounds other than oxides and halides in our tests, it missed measured formation enthalpies by 0.06 eV per atom and volumes by 1.6% on average. Its competing phases and elements may have used any of our builds. Put on one zero, their energies agreed within 0.13 meV per atom in nine of ten, but about one magnetic run in fifty ended in another state."}, "notes": ["A learned potential took the relaxation's first steps, and DFT finished it. No distortion of lower symmetry was looked for, except any that an order of spins or orbitals brings, so the crystal may be unstable against one.", "The values with spin–orbit coupling rest on a further run, with no atom moved. All the others leave it out.", "The hull is built from a list of measured and predicted phases of these elements, in the same method. Most of those were relaxed by a learned potential and then loosely by DFT, which in a few left the potential's cell as it was.", "In our tests the cohesive energies of 22 transition metals missed by 0.4 eV per atom on average, and a compound carries its elements' errors in proportion.", "Our list of phases has no other structure of this formula, so none was compared.", "r²SCAN puts Cu's and Ag's filled d levels too high, so such a compound's gap is typically 0.6 to 1.1 eV too narrow, and can close."], "values": {"formation_energy_eV_per_atom": -1.273, "energy_above_hull_meV_per_atom": 58, "cohesive_energy_eV_per_atom": 5.77, "band_gap_eV": 1.12, "gap_is_direct": false, "least_direct_gap_eV": 1.75, "density_g_per_cm3": 8.54, "volume_Å3_per_atom": 14.01, "magnetic_order": "none", "formation_energy_with_spin_orbit_eV_per_atom": -1.269, "band_gap_with_spin_orbit_eV": 1.08, "least_direct_gap_with_spin_orbit_eV": 1.73, "dimensions_of_bonding": 3, "is_polar": false, "nearest_neighbours_Å": {"Hf–N": 2.14, "Cu–S": 2.33}, "neighbours": {"Cu": "4 S (3 at 2.33 and 1 at 2.42 Å) and 3 Cu at 2.53 Å [CuS₄ tetrahedron, angles 103 to 116°]", "Hf": "4 N at 2.14 Å, 3 S at 2.83 Å, 9 Hf (3 at 3.31 and 6 at 3.63 Å) and 3 Cu at 3.59 Å", "N": "4 Hf at 2.14 Å", "S": "4 Cu (3 at 2.33 and 1 at 2.42 Å) and 3 Hf at 2.83 Å"}, "lowest_mixture_of_other_formulas": [{"formula": "Hf2N2S", "space_group": "P6_3/mmc", "share_of_atoms": 0.625, "formation_energy_eV_per_atom": -1.996, "structure_is_by_analogy": true}, {"formula": "Cu3S2", "space_group": "P-42_1m", "share_of_atoms": 0.312, "formation_energy_eV_per_atom": -0.267, "structure_is_by_analogy": true}, {"formula": "Cu", "share_of_atoms": 0.062}], "energy_above_that_mixture_meV_per_atom": 58}, "structure": {"cell": {"a": 3.634, "c": 29.394}, "sites": [["Cu", "6c", 0, 0, 0.1908], ["Hf", "6c", 0, 0, 0.377], ["N", "6c", 0, 0, 0.3042], ["S", "6c", 0, 0, 0.1084]], "relaxed_in": "r²SCAN", "before_relaxation": {"source": "a calculated one from the Alexandria database", "space_group": "R-3m", "cell": {"a": 3.647, "c": 29.492}, "sites": [["Cu", "6c", 0, 0, 0.1914], ["Hf", "6c", 0, 0, 0.3768], ["N", "6c", 0, 0, 0.3041], ["S", "6c", 0, 0, 0.1079]]}}, "notes_on_the_results": {"notes": ["Through its 4 S, Cu shares edges with 3 Cu and 3 Hf, and corners with 6 Cu (Cu–S–Cu 103°) and 6 Hf. Through its 4 N and 3 S, Hf shares edges with 3 Cu and 9 Hf, and corners with 6 Cu.", "The formation energy is relative to fcc Cu, hcp Hf, N₂ molecules and orthorhombic S₈.", "No moments survive from a start with parallel spins.", "The band gap is indirect, from the zone-boundary point k = (0, 0, 1.5) to a point near k = (0.32, 0.32, 0). The least direct gap lies at a point near k = (0.33, 0.33, 0.01). Here k is in the reciprocal axes of the conventional cell."]}, "run_times": {"relaxation_and_ground_state": ["The learned potential PET-MAD, first guess at the structure, which DFT may not use (8 atoms): 14 s on 4 vCPUs (AMD EPYC).", "r²SCAN single point, 3 runs (8 atoms): from 11 s (100 k-points, spin-polarised) to 14 s (64 k-points) on 4 vCPUs (Intel Xeon), summing to 39 s.", "r²SCAN relaxation (8 atoms, 100 k-points, 5 steps): 24 s on 4 vCPUs (Intel Xeon).", "r²SCAN single point with band energies, 3 runs (8 atoms, 100 k-points): from 12 s (bands at 82 k-points) to 20 s (bands at 56 k-points) on 4 vCPUs (Intel Xeon), summing to 47 s.", "r²SCAN+SOC single point with band energies (8 atoms, 64 k-points, bands at 12 k-points): 22 s on 4 vCPUs (Intel Xeon).", "Together these used 9.7 vCPU-minutes."]}}